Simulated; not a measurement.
{"formula": "RbYScBr6", "space_group": "P-31c", "property": "magnetic ground state among collinear orders", "method": {"name": "r²SCAN+rVV10", "program": "dft", "known_error": "On insulators without a U in our tests, it told rightly whether a magnet has a net moment or is an antiferromagnet in 124 of 135, missed measured ordered moments by 0.4 μB on average, and gave an order to 9 of 22 that really have none. Its competing phases and elements may have used any of our builds. Put on one zero, their energies agreed within 0.13 meV per atom in nine of ten, but about one magnetic run in fifty ended in another state."}, "notes": ["The moments are spins alone, and a site's is that within a sphere whose radius is about 0.4 of its atom's shortest bond.", "Without a U, the gap in r²SCAN+rVV10 of a compound with moments on an open d shell can be several times too narrow."], "caution": "Some of these results are doubtful; see the notes after them.", "structure": {"cell": {"a": 7.115, "c": 14.871}, "sites": [["Rb", "2b", 0, 0, 0], ["Y", "2c", "1/3", "2/3", 0.25], ["Sc", "2d", "2/3", "1/3", 0.25], ["Br", "12i", 0.0055, 0.3719, 0.6413]], "relaxed_in": "r²SCAN+rVV10", "starting_structure": "a calculated one from the Alexandria database"}, "values": {"magnetic_order": "ferromagnetic", "kind_of_order_is_decided_in_this_method": false, "net_moment_μB_per_formula_unit": 1.0, "magnetisation_T": 0.036, "site_moments_μB": {"Y": 0.06, "Sc": 0.63}, "list_of_orders": [{"order": "parallel spins", "energy_meV_per_magnetic_atom": 0}, {"order": "spins opposed in none of the Sc–Sc pairs at 7.12 Å and half at 8.49 Å", "energy_meV_per_magnetic_atom": 0.1}, {"order": "spins opposed in 2/3 of the Sc–Sc pairs at 7.12 Å and 1/3 at 8.49 Å", "energy_meV_per_magnetic_atom": 0.1}, {"order": "spins opposed in none of the Sc–Sc pairs at 7.12 Å and all at 8.49 Å", "energy_meV_per_magnetic_atom": 0.1}]}, "ground_state": {"method": "r²SCAN+rVV10", "program": "dft", "energy_above_hull_meV_per_atom": 59}, "notes_on_the_results": {"notes": ["By their coarse meshes of k-points, the list's energies can be several meV off.", "The magnetic order is undecided, since the lowest states are too close to rank with confidence. One of them has opposed spins and no net moment, and the values are for another. The spins lie 7.1 Å or more apart and hardly couple, so they would be paramagnetic at all but the lowest temperatures.", "This is the lowest state found from seven collinear starts. The list's distances and energies, per Sc, are from rougher runs with fewer k-points, on the structure relaxed from parallel spins. In the rougher runs, an opposed order at +0.1 meV per Sc has a gap in r²SCAN+rVV10 that is 0.07 eV wider than parallel spins'. The list leaves out further states, from +0.2 up."]}}